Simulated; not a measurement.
{"formula": "ZrV2Se4", "space_group": "Cm", "property": "piezoelectric response", "method": {"name": "r²SCAN, from the Berry phases and stresses of strained cells, the Born charges and the vibrations at Γ, at 0 K, with those charges from Berry phases, and with the electronic permittivity in PBEsol+U (U = 2.4 eV on V), in its magnetic order and averaged over that order's domains", "program": "dft", "known_error": "In our tests of r²SCAN on three crystals like wurtzite, d₃₃ was 2 to 20% from the measured one, and a soft crystal's coefficients, or those whose electrons' and atoms' parts largely cancel, can be much further off; none of those tests was on a magnet."}, "notes": ["The coefficients are the independent ones of one structural domain, in Voigt's notation, with x along a and y in the plane of a and b. e is for a held strain, and d for a free crystal. Both change sign in the inverted crystal.", "The remaining notes are on the crystal's structure and ground state.", "r²SCAN can choose the wrong magnetic order, or give one to a crystal that really has none."], "caution": "Some of these results are doubtful; see the notes after them.", "structure": {"cell": {"a": 13.728, "b": 3.717, "c": 6.501, "beta": 116.84}, "sites": [["Zr", "2a", 0, 0, 0], ["V", "2a", 0.2559, 0, 0.2853], ["V", "2a", 0.5111, 0, 0.5727], ["Se", "2a", 0.1404, 0, 0.8331], ["Se", "2a", 0.3673, 0, 0.7286], ["Se", "2a", 0.626, 0, 0.3228], ["Se", "2a", 0.888, 0, 0.2654]], "relaxed_in": "r²SCAN", "starting_structure": "a calculated one, made by putting other elements into a structure from the Materials Project or the Crystallography Open Database and relaxing it with the learned potential PET-OMat"}, "values": {"largest_longitudinal_e_C_per_m2": 0.53, "largest_longitudinal_d_pC_per_N": 5.3, "largest_shear_d_pC_per_N": 7.0, "size_of_hydrostatic_d_pC_per_N": 0.6, "largest_longitudinal_g_mV_m_per_N": 32.6, "largest_thickness_coupling_k2_percent": 1.3, "largest_shear_thickness_coupling_k2_percent": 1.4, "largest_clamped_film_e31f_C_per_m2": 0.44, "largest_harvesting_figure_GPa": 1.2, "e_C_per_m2": {"e11": 0.03, "e12": -0.16, "e13": 0.01, "e15": -0.17, "e24": -0.02, "e26": 0.09, "e31": 0.18, "e32": 0.19, "e33": -0.41, "e35": -0.29}, "d_pC_per_N": {"d11": 0.1, "d12": -1.4, "d13": 0.8, "d15": -3.7, "d24": -0.9, "d26": 2.5, "d31": 1.7, "d32": 2.9, "d33": -4.4, "d35": -5.7}, "elastic_constants_GPa": {"C11": 118, "C12": 32.9, "C13": 39.5, "C22": 119, "C23": 40.1, "C33": 122, "C44": 49.5, "C55": 44.1, "C66": 39.7, "C15": -10.3, "C25": 7.5, "C35": 10.5, "C46": 8.4}}, "ground_state": {"method": "r²SCAN", "program": "dft", "energy_above_hull_meV_per_atom": 0, "magnetic_order": "antiferromagnetic"}, "notes_on_the_results": {"notes": ["Perturbation theory here doesn't take r²SCAN with spin, so the electronic permittivity, on which k² and g rest in part, is PBEsol+U's. HSE06 gave no electronic permittivity. The response to a field didn't converge with the k-points of our usual mesh, and no finer one was run. So PBEsol stood in for HSE06, with a U of 2.4 eV on V. In our tests PBEsol+U's value was 8 to 34% above HSE06's in seven magnets, and 81% in one with a narrow gap, so it doesn't compare well with another crystal's in HSE06.", "The longitudinal e is largest in size along (x, y, z) = (0.37, 0.00, 0.93), at −0.53 C/m². Of that, −0.10 comes from the electrons with the atoms held, and −0.43 from the atoms' shifts, which follow the vibration at 101 cm⁻¹ (73% Se and 17% Zr, by kinetic energy).", "A plate's most nearly longitudinal thickness vibration has a coupling k² of up to 1.3%, with the plate's normal along (x, y, z) = (0.34, 0.00, 0.94). Along it, the static permittivity with the cell held is 17.9, and the stiffness against stretching is 133 GPa. A shear thickness vibration's k² is up to 1.4%, with the normal along (x, y, z) = (−0.36, 0.00, 0.93). Its motion is along (x, y, z) = (0.93, 0.00, 0.35), with an e of 0.34 C/m² in size and a stiffness at zero field of 52.7 GPa. The static permittivity along that normal is 17.7.", "In a film that its substrate holds in the plane, the transverse coefficient e₃₁,f, which is the charge on its faces for a stretch in the plane, is up to 0.44 C/m² in size, with the film's normal along (x, y, z) = (0.43, 0.00, 0.90). With that normal, e₃₁,f is +0.44 C/m² for a stretch along (x, y, z) = (0.90, 0.00, −0.43), against +0.28 for one across that. Of the +0.44, +0.03 comes from the electrons with the atoms held, and +0.41 from the atoms' shifts, to which the vibration at 101 cm⁻¹ (73% Se and 17% Zr, by kinetic energy) gives +0.45. The harvesting figure e₃₁,f²/ε is up to 1.2 GPa, with the normal along (x, y, z) = (0.44, 0.00, 0.90), where the film's relative permittivity is 18.0.", "In size, the largest longitudinal d is 5.3 pC/N, along (x, y, z) = (0.35, 0.00, 0.94). The largest voltage coefficient g of a plate with electrodes on its faces, which is d over the free crystal's permittivity, both along its normal, is 32.6 mV m/N, along (x, y, z) = (0.37, 0.00, 0.93). The largest shear coefficient of any cut is 7.0 pC/N in size, with the field along (x, y, z) = (−0.30, 0.00, 0.95), and the shear in a plane that contains the field. The hydrostatic coefficient, which is the polarisation that an equal pressure on all sides gives, is 0.6 pC/N in size.", "For comparison, the crystal was relaxed again and calculated wholly in PBEsol, with a U of 2.4 eV on V. Its volume there is 2.1% smaller. Its gap on the k-mesh is then 0.41 eV. That gives a largest longitudinal e of 0.46 C/m² and d of 5.0 pC/N. That relaxation, and any run in PBEsol with phonons or Berry phases, count in this record's times, but not in its values.", "The remaining notes are on the crystal's structure and ground state.", "In its magnetic order, a distortion shifts atoms by up to 0.02 Å, which is averaged out in the structure that is given.", "Without a U, the gap in r²SCAN of a compound with moments on an open d shell can be several times too narrow."]}, "run_times": {"this_property": ["r²SCAN finite-difference Γ-point phonons with their ground state (14 atoms, 150 k-points, spin-polarised): 17 min on 16 vCPUs (AMD EPYC).", "r²SCAN single point with Berry-phase polarisation, 56 runs (14 atoms, spin-polarised): from 39 s (180 k-points) to 2.2 min (294 k-points) on 16 vCPUs, summing to 53 min.", "HSE06 single point (14 atoms, 36 k-points, spin-polarised): 65 s on 16 vCPUs (AMD EPYC).", "HSE06 DFPT permittivity and Born charges with their ground state (14 atoms, 36 k-points, spin-polarised): 57 min on 32 vCPUs (Intel Xeon).", "PBEsol+U single point, 6 runs (14 atoms, spin-polarised): from 14 s (3×3×3 k-mesh, light settings) to 34 s (48 k-points) on 4 vCPUs, summing to 2.1 min.", "PBEsol+U single point, 3 runs (14 atoms, spin-polarised): from 21 s (150 k-points) to 46 s (192 k-points) on 16 vCPUs (AMD EPYC), summing to 1.7 min.", "PBEsol+U search for the lowest filling of the orbitals, 3 runs (14 atoms, 8 k-points, spin-polarised, light settings): 8 to 11 s each on 4 vCPUs, summing to 29 s.", "PBEsol+U single point with band energies, 6 runs (14 atoms, 150 k-points, spin-polarised): from 26 s (bands at 15 k-points) to 90 s (bands at 259 k-points) on 16 vCPUs (AMD EPYC), summing to 4.5 min.", "PBEsol+U DFPT permittivity and Born charges with their ground state (14 atoms, 150 k-points, 294-point k-mesh for the density and further k-points of its own for the field's response, spin-polarised): 8.8 min on 32 vCPUs (Intel Xeon).", "PBEsol+U relaxation (14 atoms, 64 k-points, spin-polarised, 6 steps): 28 s on 16 vCPUs (AMD EPYC).", "PBEsol+U DFPT Γ-point phonons, permittivity and Born charges with their ground state (14 atoms, 150 k-points, 252-point k-mesh for the density and further k-points of its own for the field's response, spin-polarised): 15 min on 32 vCPUs (Intel Xeon).", "PBEsol+U single point with Berry-phase polarisation, 13 runs (14 atoms, 294 k-points, spin-polarised): 36 to 65 s each on 16 vCPUs, summing to 9.4 min.", "Together these used 67 vCPU-hours."]}}